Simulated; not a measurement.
{"formula": "NiSi2", "space_group": "Cmce", "property": "Raman spectrum", "method": {"name": "harmonic modes at Γ, from force constants by perturbation theory in r²SCAN", "program": "The DFT code, with our own scripts for the modes and their symmetries", "known_error": "In our tests on 8 metals, half of 23 measured Raman lines were met within 2.1%, but three were 13 to 15% off."}, "notes": ["Only a few kinds of bond are examined in naming a mode's motion, so it may also stretch others.", "The lines' areas aren't calculated.", "The k-points can move a metal's low modes far: in our tests a denser mesh raised one by half in one metal, and made a large imaginary one real in another."], "caution": "Some of these results are doubtful; see the notes after them.", "structure": {"cell": {"a": 10.132, "b": 5.471, "c": 5.469}, "sites": [["Ni", "8d", 0.1206, 0, 0], ["Si", "8e", 0.25, 0.2435, 0.25], ["Si", "8f", 0, 0.1545, 0.344]], "relaxed_in": "r²SCAN", "starting_structure": "a calculated one from the Alexandria database"}, "values": {"lines_allowed_by_symmetry": 18, "strongest_line_cm-1": null, "strongest_line_percent_of_area": null, "strongest_line_efficiency_1e-9_per_cm_per_sr": null, "total_efficiency_1e-9_per_cm_per_sr": null, "lines": [{"frequency_cm-1": 117, "symmetry": "B1g", "kinetic_energy_and_motion": "Ni 81%, Si 19%"}, {"frequency_cm-1": 123, "symmetry": "B2g", "kinetic_energy_and_motion": "Ni 80%, Si 20%"}, {"frequency_cm-1": 168, "symmetry": "B1g", "kinetic_energy_and_motion": "Ni 80%, Si 20%"}, {"frequency_cm-1": 219, "symmetry": "B2g", "kinetic_energy_and_motion": "Ni 93%"}, {"frequency_cm-1": 221, "symmetry": "B1g", "kinetic_energy_and_motion": "Si 95%"}, {"frequency_cm-1": 249, "symmetry": "Ag", "kinetic_energy_and_motion": "Si 96%"}, {"frequency_cm-1": 254, "symmetry": "B3g", "kinetic_energy_and_motion": "Ni 62%, Si 38%"}, {"frequency_cm-1": 280, "symmetry": "B2g", "kinetic_energy_and_motion": "Si 92%"}, {"frequency_cm-1": 287, "symmetry": "Ag", "kinetic_energy_and_motion": "Si 98%; stretches Ni–Si"}, {"frequency_cm-1": 291, "symmetry": "Ag", "kinetic_energy_and_motion": "Ni 88%"}, {"frequency_cm-1": 304, "symmetry": "B3g", "kinetic_energy_and_motion": "Si 100%; stretches Si–Si and Ni–Si"}, {"frequency_cm-1": 341, "symmetry": "B1g", "kinetic_energy_and_motion": "Si 82%, Ni 18%; stretches Si–Si and Ni–Si"}, {"frequency_cm-1": 342, "symmetry": "B2g", "kinetic_energy_and_motion": "Si 81%, Ni 19%; stretches Si–Si and Ni–Si"}, {"frequency_cm-1": 370, "symmetry": "B1g", "kinetic_energy_and_motion": "Si 85%, Ni 15%; stretches Si–Si and Ni–Si"}, {"frequency_cm-1": 372, "symmetry": "B3g", "kinetic_energy_and_motion": "Si 62%, Ni 38%; stretches Ni–Si"}, {"frequency_cm-1": 394, "symmetry": "Ag", "kinetic_energy_and_motion": "Si 95%; stretches Si–Si"}, {"frequency_cm-1": 396, "symmetry": "B3g", "kinetic_energy_and_motion": "Si 100%"}, {"frequency_cm-1": 417, "symmetry": "B3g", "kinetic_energy_and_motion": "Si 100%; stretches Si–Si and Ni–Si"}], "optical_modes_by_where_symmetry_allows_them": {"Raman": "4Ag + 5B1g + 4B2g + 5B3g", "infrared": "5B1u + 4B2u + 3B3u", "neither Raman nor infrared": "3Au"}}, "ground_state": {"method": "r²SCAN", "program": "dft", "energy_above_hull_meV_per_atom": 76, "magnetic_order": "none"}, "notes_on_the_results": {"notes": ["In r²SCAN the crystal has no gap, so any laser would be in resonance.", "A separate calculation of its harmonic spectrum, by frozen waves, found no imaginary mode at its own wavevectors.", "The remaining notes are on the crystal's structure and ground state.", "The crystal lies 76 meV per atom above another structure of this formula, a measured one (COD 1537763) in space group Fm-3m."]}, "run_times": {"this_property": ["r²SCAN DFPT Γ-point phonons with their ground state (12 atoms, 640 k-points): 13 min on 16 vCPUs (AMD EPYC)."]}}